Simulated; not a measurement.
{"formula": "Mn3Fe2", "space_group": "P4_132", "property": "Bader charges", "method": {"name": "r²SCAN, with Bader's analysis of the density", "program": "our DFT code", "known_error": "In our tests on over 100 crystals, our DFT code's and VASP's mean charges of an element differed by 0.01 e in the median, and by about 0.3 e at most, in perchlorates, where our DFT code's match a calculation with all the electrons."}, "notes": ["Sites are numbered by element in the order of the structure's list, and are given only where an element's atoms differ by 0.05 e or more.", "A range is over the atoms of one site, which the magnetic order or its distortion makes unlike.", "A Bader charge is not an oxidation state: in a salt it's usually smaller, and in an alloy it also counts how the atoms share the space.", "Our own script averages the atoms' charges, and gives any maximum of the density on a bond between two like atoms of a non-metal or metalloid to those atoms.", "Electrons between the atoms, as in an electride, count as an atom's unless the density has a maximum there.", "The remaining notes are on the crystal's structure and ground state.", "r²SCAN puts the magnetic metals Cr, Fe and Co too low in energy beside many of their compounds, so one that has been made can seem unstable, most of all where that element is among its competing phases.", "A non-collinear magnetic order, of which none was calculated, may be lower.", "r²SCAN can give a metal moments that are too large, or that the real one lacks, and can choose the wrong order.", "r²SCAN's large moments on Mn made several metals' volumes over 5% too large in our tests."], "caution": "The crystal's structure or ground state is in some doubt; see the notes after the results.", "structure": {"cell": {"a": 6.403}, "sites": [["Mn", "12d", 0.125, 0.2012, 0.4512], ["Fe", "8c", 0.0636, 0.0636, 0.0636]], "relaxed_in": "r²SCAN", "starting_structure": "a guess, made by putting other elements into another crystal's structure, and relaxing or resizing it with learned potentials"}, "values": {"mean_charges_e": {"Mn": 0.25, "Fe": -0.38}, "charges_of_unlike_sites_e": {"Mn": {"from": 0.23, "to": 0.3}}, "mean_basin_volumes_Å3": {"Mn": 13.1, "Fe": 13.2}}, "ground_state": {"method": "r²SCAN", "program": "our DFT code", "energy_above_hull_meV_per_atom": 106, "magnetic_order": "ferrimagnetic", "kind_of_order_is_decided_in_this_method": false}, "notes_on_the_results": {"notes": ["The remaining notes are on the crystal's structure and ground state.", "The magnetic order is undecided, since the runs disagree on how the lowest states rank.", "In its magnetic order, a distortion strains the crystal by up to 1.6% and shifts atoms by up to 0.09 Å, which is averaged out in the structure that is given."]}, "run_times": {"this_property": ["Our DFT code, r²SCAN single point with Bader charges (20 atoms, 432 k-points, spin-polarised): 2.3 min on 16 vCPUs (AMD EPYC)."]}}